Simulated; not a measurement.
{"formula": "LaCuPuS4", "space_group": "P-1", "property": "effective masses", "method": {"name": "r²SCAN without spin–orbit coupling or phonons, as the bare bands' conductivity masses, averaged over each edge's carriers at 300 K", "program": "The DFT code and BoltzTraP2 26.3.1"}, "notes": ["A carrier's mass is the harmonic mean over directions.", "The distance to the next band is the least at one k-point, among the states within 0.1 eV of the edge.", "A density-of-states mass is that of one band with both spins which would hold as many carriers.", "The moments are held in their order, which a real crystal may have lost at 300 K. Another order, even of nearly the same energy, can halve or double a heavy mass.", "In reality an actinide's 5f bands are much changed by spin–orbit coupling and by correlation, which are left out, so the figures for any edge that is made of them are only a rough guide.", "Coordinates of k are in the reciprocal axes of the conventional cell.", "The remaining notes are on the crystal's structure and ground state.", "A partly filled 5f shell has several states in r²SCAN, and a calculation can end in one that is up to 0.1 eV per atom above the lowest, with another gap and another ranking of the magnetic orders. An order of the 5f electrons can distort a crystal far more here than it really does: in our tests it strained a cubic one by 3.5%.", "r²SCAN puts the filled 5f levels of plutonium too high and the empty ones too low, so the real gap may be much wider than r²SCAN's.", "With spin–orbit coupling a gap in r²SCAN is usually too narrow, so it needn't be nearer the real one than the gap without.", "r²SCAN can choose the wrong magnetic order, or give one to a crystal that really has none."], "caution": "Some of these results are doubtful; see the notes after them.", "values": {"electron_mass_mₑ": 11, "electron_masses_by_direction_mₑ": {"at 23° from c": 8.3, "at 7° from [110]": 11, "at 18° from [1−1−1]": 18}, "electron_density_of_states_mass_mₑ": 5.2, "effective_density_of_conduction_states_at_300_K_per_cm3": 3e+20, "conduction_bottom_at": "zone-boundary point k = (0, 0.5, 0.5)", "distance_to_the_next_conduction_band_of_its_spin_eV": 0.0, "distance_to_the_conduction_bottom_of_the_other_spin_eV": 0.3, "hole_mass_mₑ": 6.8, "hole_masses_by_direction_mₑ": {"at 4° from [01−1]": 3.4, "at 9° from the normal to the bc plane": 12, "at 10° from [011]": 18}, "hole_density_of_states_mass_mₑ": 4.9, "effective_density_of_valence_states_at_300_K_per_cm3": 2.7e+20, "valence_top_at": "zone-boundary point k = (0, 0.5, 0)", "distance_to_the_next_valence_band_of_its_spin_eV": 0.02, "distance_to_the_valence_top_of_the_other_spin_eV": 0.35}, "structure": {"cell": {"a": 8.105, "b": 8.83, "c": 8.878, "alpha": 80.09, "beta": 76.71, "gamma": 76.81}, "sites": [["La", "2i", 0.0666, 0.4804, 0.2365], ["La", "2i", 0.0687, 0.9996, 0.7427], ["Cu", "2i", 0.3072, 0.7475, 0.0158], ["Cu", "2i", 0.3146, 0.2544, 0.49], ["Pu", "2i", 0.429, 0.5108, 0.7638], ["Pu", "2i", 0.4436, 0.0062, 0.2433], ["S", "2i", 0.1137, 0.6645, 0.917], ["S", "2i", 0.1217, 0.1546, 0.4055], ["S", "2i", 0.2483, 0.0056, 0.0121], ["S", "2i", 0.2501, 0.2721, 0.7442], ["S", "2i", 0.2508, 0.7295, 0.2847], ["S", "2i", 0.2516, 0.5284, 0.4814], ["S", "2i", 0.4007, 0.8387, 0.5945], ["S", "2i", 0.4063, 0.3333, 0.0793]], "relaxed_in": "r²SCAN", "starting_structure": "a calculated one from the Alexandria database"}, "ground_state": {"method": "r²SCAN", "program": "dft", "energy_above_hull_meV_per_atom": 33, "magnetic_order": "ferromagnetic", "kind_of_order_is_decided_in_this_method": false}, "notes_on_the_results": {"notes": ["The gap of these bands, 0.52 eV, is well under HSE06's, 1.20, so their edges may be other states than the real ones, or have other shapes.", "The remaining notes are on the crystal's structure and ground state.", "The crystal's relaxation began in space group P2_1/m with 14 atoms in the primitive cell, and didn't keep that symmetry.", "The ground state's moments on plutonium are the spins alone, without the orbital moments that spin–orbit coupling brings. The real moments on plutonium, and their order, may be quite different, or they may vanish.", "The magnetic order is undecided, since an order that lay near or below parallel spins in rougher runs has no final run on this structure.", "The ground state's band edges weren't searched for again with spin–orbit coupling, so its gap with that may be too wide."], "on_the_method": {"known_error": "We have no test on magnets or on bands as narrow as its electrons' and holes', whose masses depend strongly on the functional, and whose real carriers often hop as small polarons."}}, "run_times": {"this_property": ["r²SCAN single point with band energies, 10 runs (28 atoms, 80 k-points, spin-polarised): from 4.7 min (bands at 1 k-point) to 13 min (bands at 160 k-points) on 16 vCPUs, summing to 72 min.", "BoltzTraP2, band interpolation and Boltzmann transport (28 atoms, 21 bands, 564 irreducible k-points): 7 s on 4 vCPUs (AMD EPYC).", "Together these used 19 vCPU-hours."]}}